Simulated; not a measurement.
{"formula": "AlPS4", "space_group": "I-4", "property": "second-order optical susceptibility", "method": {"name": "r²SCAN perturbation theory to third order, for the electrons at low frequency with the ions held", "program": "The DFT code, with our own scripts for the figures over directions", "known_error": "In our tests on 17 crystals with gaps over 1.5 eV in r²SCAN, a main entry was typically 15% from the one measured with infrared light and at worst 3 times it, in NaNO₂, and small entries were far rougher."}, "notes": ["The response has local fields but no excitons, and keeps r²SCAN's own gap, which is about 3.2 eV on its k-mesh, though a mesh can miss the band edges.", "d is half of χ⁽²⁾, in Voigt's notation with x, y and z along a, b and c. Symmetry, and Kleinman's at low frequency, gives the entries that aren't listed, and all change sign in the inverted crystal.", "A powder's d is Kurtz and Perry's root mean square over orientations, which ignores phase matching. The largest d is a size, without its sign.", "Miller's ratio is the powder's d over the cube of the mean linear susceptibility.", "The remaining notes are on the crystal's structure and ground state.", "The gap in r²SCAN is typically 20 to 30% too narrow, by our tests."], "values": {"powder_d_pm_per_V": 11.2, "largest_d_with_pump_and_harmonic_polarised_alike_pm_per_V": 15.3, "light_polarised_for_that_d": "at θ = 55° from z and φ = 39° from x", "d_pm_per_V": {"d14": -13.0, "d31": -2.55}, "refractive_indices_for_light_polarised": {"across c": 2.165, "along c": 2.197}, "miller_ratio_pm_per_V": 0.214}, "structure": {"cell": {"a": 5.605, "c": 8.714}, "sites": [["Al", "2a", 0, 0, 0], ["P", "2c", 0, 0.5, 0.25], ["S", "8g", 0.221, 0.2802, 0.374]], "relaxed_in": "r²SCAN", "starting_structure": "a calculated one from the Open Quantum Materials Database"}, "ground_state": {"method": "r²SCAN", "program": "dft", "energy_above_hull_meV_per_atom": 15, "magnetic_order": "none"}, "notes_on_the_results": {"notes": ["The remaining notes are on the crystal's structure and ground state.", "The crystal lies 15 meV per atom above another structure of this formula, one from the Materials Project in space group P-42c."]}, "run_times": {"this_property": ["r²SCAN DFPT Raman tensors and χ⁽²⁾ with their ground state (6 atoms, 3×3×3 k-mesh, 4×4×4 k-mesh for the density and further k-points of its own for the field's response): 42 s on 16 vCPUs (Intel Xeon)."]}}